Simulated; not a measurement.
{"formula": "Ba2Si3O8", "space_group": "P2_1", "property": "effective masses", "method": {"name": "r²SCAN without spin–orbit coupling or phonons, as the bare bands' conductivity masses, averaged over each edge's carriers at 300 K", "program": "The DFT code and BoltzTraP2 26.3.1"}, "notes": ["A carrier's mass is the harmonic mean over directions.", "The distance to the next band is the least at one k-point, among the states within 0.1 eV of the edge.", "A density-of-states mass gives the effective density of states at 300 K, and can lie under the conductivity mass where a band isn't parabolic.", "Values are capped at 50 mₑ. A heavier mass is only rough, and the interpolation's noise can make it far too light.", "The remaining notes are on the crystal's structure and ground state.", "The gap in r²SCAN is typically 20 to 30% too narrow, by our tests."], "caution": "Some of these results are doubtful; see the notes after them.", "structure": {"cell": {"a": 12.471, "b": 4.693, "c": 13.992, "beta": 93.49}, "sites": [["Ba", "2a", 0.0819, 0, 0.1108], ["Ba", "2a", 0.083, 0.9548, 0.6113], ["Ba", "2a", 0.356, 0.4677, 0.5308], ["Ba", "2a", 0.3568, 0.4557, 0.0328], ["Si", "2a", 0.1497, 0.0222, 0.3886], ["Si", "2a", 0.1506, 0.9312, 0.8884], ["Si", "2a", 0.2236, 0.4324, 0.7753], ["Si", "2a", 0.2239, 0.5289, 0.2758], ["Si", "2a", 0.4715, 0.5256, 0.812], ["Si", "2a", 0.4749, 0.5269, 0.3123], ["O", "2a", 0.0293, 0.9532, 0.4153], ["O", "2a", 0.0309, 0.0097, 0.9152], ["O", "2a", 0.1409, 0.6032, 0.8424], ["O", "2a", 0.1468, 0.356, 0.3474], ["O", "2a", 0.184, 0.8576, 0.2899], ["O", "2a", 0.1898, 0.1004, 0.7923], ["O", "2a", 0.213, 0.4495, 0.1659], ["O", "2a", 0.2135, 0.4991, 0.6644], ["O", "2a", 0.2352, 0.9541, 0.9787], ["O", "2a", 0.2347, 0.9819, 0.4778], ["O", "2a", 0.3429, 0.49, 0.8272], ["O", "2a", 0.3457, 0.497, 0.3252], ["O", "2a", 0.4649, 0.9469, 0.5887], ["O", "2a", 0.4657, 0.9445, 0.0901], ["O", "2a", 0.4962, 0.8587, 0.7855], ["O", "2a", 0.4987, 0.3593, 0.7136]], "relaxed_in": "r²SCAN", "starting_structure": "a calculated one from the Materials Project"}, "values": {"electron_mass_mₑ": 0.48, "electron_masses_by_direction_mₑ": {"at 10° from c": 0.44, "at 10° from the normal to the bc plane": 0.49, "along b": 0.52}, "electron_density_of_states_mass_mₑ": 0.47, "effective_density_of_conduction_states_at_300_K_per_cm3": 8.2e+18, "conduction_bottom_at": "Γ", "distance_to_the_next_conduction_band_eV": 0.84, "hole_mass_mₑ": 36, "hole_masses_by_direction_mₑ": {"along b": 21, "at 21° from the normal to the bc plane": 40, "at 21° from c": "over 50"}, "hole_density_of_states_mass_mₑ": 10, "effective_density_of_valence_states_at_300_K_per_cm3": 8.2e+20, "valence_top_at": "Γ", "distance_to_the_next_valence_band_eV": 0.0}, "ground_state": {"method": "r²SCAN", "program": "dft", "energy_above_hull_meV_per_atom": 0, "magnetic_order": "none"}, "notes_on_the_results": {"notes": ["Holes, whose edge lies at Γ: 21.3 mₑ along b, 40.4 at 21° from the normal to the bc plane and 80 at 21° from c, with a harmonic mean of 35.6. Their density-of-states mass, with all bands and valleys, is 10.2 mₑ. At the edge's own wavevector, the next band lies 0.06 eV lower. Among the states within 0.1 eV of the edge, that vertical distance falls to zero."], "on_the_method": {"known_error": "We have no test on bands as narrow as its holes', whose masses depend strongly on the functional, and whose real carriers often hop as small polarons, while in our tests the electrons' masses of 12 semiconductors were 8% off HSE06's."}}, "run_times": {"this_property": ["r²SCAN single point with band energies, 6 runs (52 atoms, 12 k-points): from 59 s (bands at 25 k-points) to 6.8 min (bands at 320 k-points) on 16 vCPUs, summing to 22 min.", "BoltzTraP2, band interpolation and Boltzmann transport (52 atoms, 11 bands, 287 irreducible k-points): 8 s on 4 vCPUs (Intel Xeon).", "Together these used 6.0 vCPU-hours."]}}